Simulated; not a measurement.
{"material": "amorphous Y₄₀Sc₂₉La₁₇Zr₁₄ oxide", "family": "amorphous high-κ oxides", "design": {"base": "Y", "second": "Zr", "second_percent": 14, "third": "Sc", "third_percent": 29, "fourth": "La", "fourth_percent": 17, "nitrogen": 0}, "nominal_atomic_percent": {"La": 6.61, "O": 61.09, "Sc": 11.28, "Y": 15.56, "Zr": 5.45}, "method": "One cell of this glass, which learned potentials quenched from the melt and DFT then relaxed. One cell's values scatter about the glass's. Springs kept the hot anions from pairing. So fast a quench leaves more disorder than a real glass has, and the composition may really crystallise or unmix. VASP then calculated the cells in r²SCAN+rVV10 at one k-point, without spin. A cell counts as relaxed if no force is over 0.15 eV/Å. A learned potential proposes how the ions follow a strain or a field, and directions in which it slides are pinned. That can leave one cell's modulus a fifth too high. The moduli are Voigt's averages, an upper bound. Neighbours are counted within 1.32 times the cation's usual distance to its three nearest anions, and their means are over the cations. The mean bond length averages each kind of bond's median. The formation energy is from the elements' crystals and molecules, whose runs had their own cutoff and k-meshes, with no correction. The electrons' responses are plain r²SCAN's. The spectrum is of independent electrons on a finer mesh, with the empty bands raised by HSE06's shift. Tauc's line is fitted where α is 30,000 to 200,000 per cm, and no gap is given where it ends well below the cells' lowest transitions. The index is at 633 nm, from ε∞ in a finite field, with that spectrum's dispersion.", "check_against_measurements": {"summary": "Against measurements on dense films and bulk glasses of oxides and oxynitrides, this method's mean error, and its root-mean-square error in a change, were: density 1% low and 5% (45 cases); Young's modulus 18% low and 21% (29 cases); index 1% high and 3% (34 cases); dielectric constant κ 3% low and 37% (76 cases); Tauc gap 13% low and 23% (31 cases, and 1 with no value). Over amorphous materials of all sorts, they were 1% high and 2% for 50 bond lengths, and 1% high and 13% for 53 coordination numbers. No formation energy or thermal conductivity was compared.", "properties": {"density": {"bar": "met", "least_change_taken_as_resolved": "12%"}, "Young's modulus": {"bar": "missed, with an error in a change of 21% (23% among films), against a bar of 11% and 64% for predicting no change", "least_change_taken_as_resolved": "26%"}, "refractive index": {"bar": "missed, with an error in a change of 4.1% among films, against a bar of 3.5% and 19% for predicting no change", "least_change_taken_as_resolved": "7%"}, "dielectric constant κ": {"bar": "missed, with an error in a change of 37% (45% among films), against a bar of 15% and 90% for predicting no change", "least_change_taken_as_resolved": "57%"}, "Tauc gap": {"bar": "missed, with an error in a change of 23%, against a bar of 9% and 39% for predicting no change", "least_change_taken_as_resolved": "26%"}, "mean bond length": {"bar": "missed, with an error in a change of 2.7% among films, against a bar of 2% and 22% for predicting no change", "least_change_taken_as_resolved": "4%"}, "mean coordination number": {"bar": "missed, with an error in a change of 13% (15% among films), against a bar of 10% and 69% for predicting no change", "least_change_taken_as_resolved": "17%"}}}, "atoms_in_the_cell": {"La": 6, "O": 61, "Sc": 12, "Y": 16, "Zr": 5}, "density_g_per_cm3": 4.979, "youngs_modulus_gpa": 129.036, "mean_coordination": 6.051, "mean_bond_length_angstrom": 2.239, "formation_energy_ev_per_atom": -3.791, "bulk_modulus_gpa": 112.997, "shear_modulus_gpa": 49.263, "failures": [], "structure_from_the_learned_potential": {"cubic_cell_side_angstrom": 11.199, "positions_angstrom": {"La": [[7.712, 2.77, 1.503], [6.319, 11.171, 7.356], [11.156, 10.377, 5.606], [4.449, 7.757, 8.63], [8.047, 8.036, 9.727], [2.463, 4.858, 10.785]], "O": [[6.43, 6.351, 8.842], [5.619, 4.664, 3.794], [9.099, 2.473, 3.297], [3.039, 2.641, 0.474], [8.331, 4.86, 2.511], [7.375, 1.709, 6.146], [3.537, 1.323, 3.137], [4.42, 10.146, 4.242], [9.744, 11.053, 3.077], [8.389, 3.865, 8.149], [0.745, 0.584, 9.693], [6.282, 1.892, 3.554], [4.26, 6.441, 10.656], [2.907, 5.089, 1.869], [1.42, 9.034, 7.255], [5.694, 4.396, 6.872], [5.069, 7.31, 2.66], [10.115, 5.88, 5.48], [0.701, 0.357, 1.421], [7.279, 10.045, 5.514], [10.432, 7.85, 1.39], [1.672, 6.231, 4.366], [4.344, 7.467, 5.619], [10.886, 5.603, 2.76], [4.721, 1.99, 6.133], [9.327, 1.382, 8.425], [2.694, 8.738, 10.03], [0.444, 2.983, 1.71], [2.472, 3.444, 7.052], [8.494, 1.166, 11.089], [4.144, 10.36, 1.356], [3.374, 1.514, 8.962], [9.19, 6.47, 8.311], [10.258, 8.533, 4.013], [8.081, 4.148, 5.515], [0.906, 3.316, 9.883], [8.871, 4.021, 10.807], [4.239, 9.858, 7.579], [6.934, 10.334, 2.675], [10.99, 3.405, 7.323], [7.408, 6.568, 0.479], [8.521, 9.669, 0.188], [0.207, 3.414, 4.418], [1.188, 0.658, 4.116], [7.799, 7.541, 3.455], [9.828, 8.714, 6.676], [9.925, 1.08, 5.465], [5.66, 8.916, 10.33], [7.229, 7.093, 6.087], [0.836, 6.04, 7.956], [7.74, 10.238, 8.95], [5.88, 4.322, 1.11], [2.973, 3.842, 4.18], [5.656, 1.384, 0.953], [10.6, 8.875, 9.538], [6.259, 1.464, 9.392], [1.663, 0.636, 6.875], [4.685, 3.915, 9.661], [0.259, 5.975, 10.78], [2.019, 8.325, 1.685], [1.582, 9.167, 4.198]], "Sc": [[1.185, 1.849, 0.16], [6.691, 6.002, 2.38], [9.57, 4.41, 4.036], [1.191, 2.172, 8.194], [11.082, 7.799, 7.902], [1.281, 4.425, 2.966], [0.628, 7.575, 3.167], [8.083, 2.437, 9.55], [4.283, 3.133, 7.751], [5.933, 5.377, 10.604], [9.244, 2.473, 6.717], [4.582, 2.07, 10.47]], "Y": [[0.968, 4.908, 6.107], [9.644, 5.766, 0.974], [4.145, 8.271, 0.779], [6.722, 10.834, 10.966], [8.917, 9.193, 2.262], [0.759, 8.103, 11.073], [4.258, 3.285, 2.334], [10.421, 4.721, 9.067], [9.788, 10.971, 9.854], [2.213, 10.524, 2.586], [2.667, 1.909, 5.19], [3.092, 9.16, 5.729], [8.067, 0.549, 4.343], [6.076, 8.547, 4.471], [3.821, 6.009, 4.025], [2.369, 10.574, 8.674]], "Zr": [[5.197, 0.201, 2.742], [9.063, 7.526, 5.277], [7.473, 5.478, 7.298], [10.928, 1.526, 3.066], [6.237, 3.223, 5.236]]}}, "structure_relaxed_by_dft": {"cubic_cell_side_angstrom": 11.213, "positions_angstrom": {"La": [[7.725, 2.773, 1.495], [6.33, 11.207, 7.363], [11.169, 10.375, 5.599], [4.464, 7.798, 8.668], [8.057, 8.048, 9.754], [2.463, 4.865, 10.81]], "O": [[6.438, 6.356, 8.854], [5.626, 4.679, 3.799], [9.105, 2.48, 3.3], [3.039, 2.64, 0.478], [8.343, 4.867, 2.52], [7.395, 1.719, 6.142], [3.541, 1.326, 3.138], [4.411, 10.153, 4.227], [9.758, 11.061, 3.081], [8.415, 3.869, 8.161], [0.749, 0.587, 9.708], [6.286, 1.901, 3.547], [4.268, 6.452, 10.683], [2.906, 5.096, 1.875], [1.415, 9.038, 7.262], [5.714, 4.387, 6.895], [5.082, 7.32, 2.662], [10.134, 5.886, 5.493], [0.699, 0.364, 1.432], [7.278, 10.068, 5.527], [10.451, 7.857, 1.399], [1.669, 6.217, 4.358], [4.351, 7.486, 5.606], [10.895, 5.607, 2.771], [4.733, 1.993, 6.135], [9.349, 1.381, 8.433], [2.692, 8.75, 10.042], [0.442, 2.995, 1.717], [2.481, 3.443, 7.062], [8.491, 1.17, 11.09], [4.144, 10.378, 1.346], [3.377, 1.516, 8.968], [9.204, 6.475, 8.315], [10.268, 8.548, 4.021], [8.096, 4.156, 5.525], [0.904, 3.319, 9.896], [8.876, 4.018, 10.825], [4.247, 9.887, 7.587], [6.943, 10.347, 2.7], [11.012, 3.406, 7.33], [7.427, 6.571, 0.471], [8.536, 9.695, 0.194], [0.214, 3.407, 4.427], [1.208, 0.646, 4.122], [7.81, 7.544, 3.458], [9.831, 8.721, 6.687], [9.954, 1.098, 5.443], [5.672, 8.93, 10.353], [7.238, 7.093, 6.086], [0.836, 6.039, 7.972], [7.742, 10.259, 8.968], [5.886, 4.334, 1.112], [2.982, 3.844, 4.189], [5.66, 1.389, 0.946], [10.609, 8.881, 9.557], [6.262, 1.496, 9.388], [1.656, 0.63, 6.884], [4.674, 3.927, 9.681], [0.253, 5.988, 10.795], [2.029, 8.318, 1.693], [1.585, 9.165, 4.203]], "Sc": [[1.178, 1.862, 0.173], [6.699, 6.005, 2.375], [9.581, 4.406, 4.04], [1.2, 2.174, 8.206], [11.085, 7.803, 7.912], [1.282, 4.43, 2.977], [0.62, 7.582, 3.171], [8.101, 2.444, 9.551], [4.298, 3.126, 7.76], [5.938, 5.382, 10.608], [9.27, 2.47, 6.724], [4.578, 2.078, 10.481]], "Y": [[0.973, 4.909, 6.12], [9.66, 5.771, 0.982], [4.147, 8.276, 0.798], [6.729, 10.856, 10.972], [8.924, 9.202, 2.268], [0.76, 8.116, 11.093], [4.265, 3.286, 2.341], [10.443, 4.723, 9.081], [9.797, 10.985, 9.877], [2.22, 10.536, 2.593], [2.668, 1.91, 5.196], [3.098, 9.176, 5.736], [8.072, 0.552, 4.335], [6.087, 8.559, 4.471], [3.825, 6.02, 4.019], [2.358, 10.587, 8.679]], "Zr": [[5.199, 0.204, 2.74], [9.074, 7.529, 5.282], [7.496, 5.485, 7.302], [10.944, 1.527, 3.095], [6.246, 3.235, 5.242]]}}, "run_times": ["melt and quench on the learned potential PET-MAD-S 1.6 (with VASP's single points, to correct its pressure), 6 runs (98 to 103 atoms): 8,145 to 11,873 s each on 4 vCPUs (AMD EPYC).", "r²SCAN+rVV10 relaxation in VASP, 6 runs (98 to 103 atoms): 359 to 1,329 s each on 16 vCPUs (AMD EPYC, Intel Xeon).", "r²SCAN response to a field in VASP, 4 runs (98 to 103 atoms): 2,494 to 3,996 s each on 16 vCPUs (AMD EPYC, Intel Xeon).", "r²SCAN+rVV10 force constants in VASP, 4 runs (98 to 103 atoms): 681 to 1,129 s each on 16 vCPUs (AMD EPYC).", "r²SCAN+rVV10 elastic constants in VASP, 6 runs (98 to 103 atoms): 1,242 to 2,052 s each on 16 vCPUs (AMD EPYC).", "HSE06 levels in VASP, 4 runs (98 to 103 atoms): 487 to 690 s each on 16 vCPUs (AMD EPYC).", "r²SCAN optical spectrum in VASP, 4 runs (98 to 103 atoms): 943 to 1,563 s each on 16 vCPUs (AMD EPYC, Intel Xeon)."]}